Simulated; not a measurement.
{"film": "amorphous InGaZnO₄ of low density (5.53 g/cm³)", "defect": "an oxygen vacancy", "method": "Plane-wave PAW DFT in VASP 6.6.1, with the potentials In_d, Ga_d_GW, Zn, O and H, at 450 eV, in a periodic amorphous cell of about 72 metal atoms, made self-consistent at the one k-point (¼, ¼, ¼). Each run begins with a rough one in PBEsol, which in a charged cell gives a BRMIX warning, as it starts from neutral atoms. Every run is a single point at a structure that r²SCAN relaxed in our DFT code, in a cell that a learned potential had quenched. A defect's structure is a minimum from a search about one site. It needn't be the lowest there, nor its charge the stable one. The cell has one defect for about 100 O, and a uniform background cancels any charge. Its O are matched to the perfect film's by the least movement, which also names any vacant site, and a distance from the defect is from the nearest of that site and its H. The O K edge is the absorption of X-rays by one O's 1s electron, in the dipole approximation, as the mean of three polarisations. The cell is made self-consistent, without spin, with a whole 1s electron or half of one taken from that O and from the cell, in the meta-GGA r²SCAN or LAK. With that density held, the empty levels are found at four special k-points. A line's energy is its level, plus the cost in total energy of the whole hole in the same functional, plus one constant for each method, which puts crystalline ZnO's highest peak at 537.6 eV, the median of seven published spectra, which span 1.1 eV. Lines are Gaussians, 1 eV wide at half height, and there are no vibrations or excitations of a second electron. Everything is for 528 to 548 eV. The edge is where the cross-section first reaches 0.25 Mb, the mean energy is weighted by it, and a peak is a maximum that stands out by 3% of the highest. An initial-state shift is the depth of r²SCAN's 1s level with no hole, less the mean in the perfect cell. For that, the levels of the half of the atoms that lie furthest from the defect are aligned with the perfect cell's. The O is the hydroxyl's, or at a vacancy the one within 4 Å whose level the vacancy changes most, up or down. It's compared with the O at the same site of the perfect film. A film's spectrum would be the mean over all its O. In, Ga and Zn count as bonded to O within 2.65, 2.35 and 2.5 Å, and to H within 2.45, 2.2 and 2.25, and H to O within 1.3.", "film's_making": "The film is modelled by 8 cubic, periodic and stoichiometric cells of 168 atoms, with no surface and no hydrogen of their own. A learned potential cooled each from a melt, at 10 K/ps from 1,900 to 700 K, in a swollen box that it then released, which left it less dense, with wider voids. r²SCAN relaxed the cells to zero pressure, though a cube keeps a shear stress of about 1 GPa, and aged them: it put a vacancy (neutral, and +2) or a proton at each O, or a hydride beside each metal atom, relaxed, undid that and relaxed again, and kept any form that was over 0.04 eV lower with no O–O or metal–metal bond. A wider search can still find lower ones. A sputtered or ALD film isn't made so, and its structure may differ.", "known_errors": "At three sites in r²SCAN with a whole hole, a 3×3×3 mesh in place of the four k-points changed the cross-section by 1% on average, and moved the edge and peaks by at most 0.1 eV, though a faint peak can come or go. No larger cell was tried, and no second code has repeated a spectrum.", "lab_check": "Six measured peaks of crystalline β-Ga₂O₃, In₂O₃ and Mg(OH)₂ were compared with our nearest ones. On the scale that we had fixed beforehand, from the highest peaks of ZnO and MgO, r²SCAN's with a whole hole were 1.0 eV off on average, or 30% of the peaks' spacing, which misses our bar of 15%. That matched different peaks of MgO, so after seeing the spectra we set the scale here on ZnO alone. On it the miss is 0.5 eV (15%) with a whole hole in either functional, which is no fresh test. Half a hole does as well on the oxides, but gives no separate first peak in the hydroxide. The heights weren't checked, and we found no measured spectrum of a film like these or of a defect.", "series": "O K edges: oxygen vacancies in amorphous InGaZnO₄ of low density (5.53 g/cm³)", "cell": {"name": "cell 1, site 111", "atoms_with_no_defect": "In24 Ga24 Zn24 O96", "side_Å": 13.11, "film's_density_g/cm³": 5.53}, "charge": "0", "metals_about_the_vacant_site_in_the_perfect_film": "InGa2", "atoms_within_4_Å_of_the_defect_or_described_below,_by_their_numbers_in_this_cell,_xyz_in_Å": "the vacant site: 0.00 0.00 0.00; Ga 35: 0.34 -1.48 0.43; In 12: -0.73 -0.09 -1.54; O 122: 0.00 1.92 -1.44; Ga 29: 1.23 2.15 -0.13; O 139: -0.47 -1.68 2.14; O 154: 2.19 -1.65 0.64; O 125: 1.23 -1.42 -2.23; O 105: 2.76 1.03 -0.16; Zn 51: 2.67 -0.79 -1.07; O 114: 0.52 2.50 1.56; O 94: -2.45 1.40 1.35; O 134: -0.16 -3.16 -0.35; O 95: -2.82 0.18 -1.56; O 127: 1.73 -0.01 2.86; Ga 40: -1.30 2.81 1.67; Zn 54: -3.17 1.79 -0.41; Ga 36: 0.13 -2.99 -2.21; O 112: -1.14 -1.77 -3.08; Ga 41: 0.65 -1.24 3.56", "O": "atom 122", "is": "the most changed O within 4 Å", "neighbours_(and_how_many_O_each_metal_has)": "Ga at 1.82 Å (4 O), Zn at 1.98 Å (5 O), In at 2.14 Å (4 O)", "from_the_defect_Å": 2.4, "in_the_perfect_film": "Ga at 1.85 Å (4 O), Zn at 1.94 Å (5 O), In at 2.13 Å (6 O)", "moved_from_there_Å": 0.27, "initial-state_shift_in_r²SCAN_eV": -0.09, "of_which_the_change_from_the_perfect_film_eV": 0.4, "absorption_in_the_perfect_film": {"cross-section_in_Mb_at_every_0.5_eV_from_528_eV": {"r²SCAN, whole hole": "0.00 0.00 0.00 0.00 0.01 0.03 0.08 0.19 0.33 0.52 0.73 0.85 0.89 0.89 0.87 0.76 0.71 0.72 0.74 0.84 0.85 0.78 0.70 0.58 0.51 0.51 0.49 0.44 0.39 0.33 0.30 0.29 0.29 0.28 0.27 0.29 0.33 0.36 0.35 0.34 0.37", "r²SCAN, half a hole": "0.00 0.00 0.00 0.00 0.02 0.06 0.12 0.20 0.34 0.49 0.58 0.70 0.87 0.97 0.93 0.84 0.80 0.76 0.85 1.02 1.07 1.06 0.93 0.77 0.70 0.66 0.63 0.59 0.49 0.42 0.39 0.38 0.36 0.32 0.32 0.36 0.39 0.39 0.37 0.38 0.39", "LAK, whole hole": "0.00 0.00 0.00 0.00 0.01 0.03 0.09 0.20 0.33 0.54 0.73 0.85 0.92 0.94 0.87 0.74 0.68 0.68 0.70 0.80 0.81 0.75 0.68 0.55 0.47 0.47 0.46 0.41 0.38 0.33 0.30 0.29 0.29 0.28 0.27 0.29 0.32 0.35 0.34 0.35 0.37"}, "peaks_in_eV_(and_Mb)": {"r²SCAN, whole hole": "534.6 (0.89), 537.8 (0.86)", "r²SCAN, half a hole": "534.6 (0.98), 538.2 (1.07)", "LAK, whole hole": "534.4 (0.94), 537.7 (0.82)"}, "edge_eV": {"r²SCAN, whole hole": 531.72, "r²SCAN, half a hole": 531.7, "LAK, whole hole": 531.71}, "mean_energy_eV": {"r²SCAN, whole hole": 538.33, "r²SCAN, half a hole": 538.61, "LAK, whole hole": 538.27}}, "absorption_with_the_defect": {"cross-section_in_Mb_at_every_0.5_eV_from_528_eV": {"r²SCAN, whole hole": "0.00 0.00 0.00 0.00 0.00 0.01 0.06 0.16 0.34 0.53 0.70 0.76 0.82 1.03 1.25 1.11 0.83 0.75 0.71 0.67 0.67 0.64 0.58 0.52 0.47 0.46 0.41 0.32 0.28 0.27 0.25 0.26 0.28 0.30 0.32 0.32 0.33 0.36 0.41 0.45 0.48", "r²SCAN, half a hole": "0.00 0.00 0.00 0.00 0.02 0.04 0.09 0.18 0.34 0.53 0.64 0.65 0.68 0.95 1.30 1.26 1.08 0.99 0.88 0.87 0.92 0.89 0.79 0.70 0.69 0.63 0.48 0.39 0.35 0.32 0.31 0.32 0.35 0.36 0.36 0.36 0.38 0.41 0.45 0.49 0.51", "LAK, whole hole": "0.00 0.00 0.00 0.00 0.00 0.02 0.07 0.18 0.35 0.54 0.71 0.78 0.87 1.05 1.20 1.04 0.81 0.72 0.65 0.62 0.63 0.60 0.54 0.50 0.46 0.45 0.39 0.31 0.28 0.27 0.26 0.26 0.28 0.30 0.31 0.31 0.33 0.35 0.40 0.45 0.48"}, "peaks_in_eV_(and_Mb)": {"r²SCAN, whole hole": "535.1 (1.25)", "r²SCAN, half a hole": "535.2 (1.34), 538.0 (0.92)", "LAK, whole hole": "535.0 (1.20)"}, "edge_eV": {"r²SCAN, whole hole": 531.77, "r²SCAN, half a hole": 531.75, "LAK, whole hole": 531.72}, "mean_energy_eV": {"r²SCAN, whole hole": 538.28, "r²SCAN, half a hole": 538.5, "LAK, whole hole": 538.23}}, "change_from_the_perfect_film_eV": {"edge": {"r²SCAN, whole hole": 0.05, "r²SCAN, half a hole": 0.05, "LAK, whole hole": 0.01}, "mean energy": {"r²SCAN, whole hole": -0.05, "r²SCAN, half a hole": -0.12, "LAK, whole hole": -0.04}}, "run_times": ["r²SCAN ground state, with core levels and field gradients, in VASP, 2 runs (167 to 168 atoms): 1,008 to 1,059 s each on 16 vCPUs (AMD EPYC).", "r²SCAN single point with a core hole, and its absorption at that density, in VASP, 2 runs (167 to 168 atoms): 2,285 to 3,346 s each on 16 vCPUs (AMD EPYC, Intel Xeon).", "r²SCAN single point with half a core hole, and its absorption at that density, in VASP, 2 runs (167 to 168 atoms): 2,101 to 2,495 s each on 16 vCPUs (AMD EPYC, Intel Xeon).", "LAK single point with a core hole, and its absorption at that density, in VASP, 2 runs (167 to 168 atoms): 1,906 to 1,982 s each on 16 vCPUs (Intel Xeon).", "LAK ground state, with core levels and field gradients, in VASP, 2 runs (167 to 168 atoms): 796 to 863 s each on 16 vCPUs (AMD EPYC)."]}